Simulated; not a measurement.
{"formula": "Rb2U3IrO12", "space_group": "R-3m", "property": "electric field gradients and quadrupole couplings", "method": {"name": "r²SCAN", "program": "dft", "known_error": "These runs use the DFT code's usual PAW data, as the ground state did."}, "notes": ["The gradients are for atoms at rest. Vzz is the tensor's principal value of largest size. A coupling is the size of eQVzz/h, for the isotope's tabulated quadrupole moment Q (Stone, IAEA, INDC(NDS)-0833, 2021). A site's number counts its element's sites in the structure's order.", "Spin–orbit coupling is left out, which can move the gradients at and beside U and Ir. In our tests it moved some heavy elements' by next to nothing, and Bi's in Bi₂Se₃ by over half.", "The gradient at Ir depends on how its open d shell is filled, which spin–orbit coupling, left out here, can change. In our tests on four salts of Fe with nearly degenerate d orbitals, the splittings were mostly 1.6 to 3 times too large.", "The remaining notes are on the crystal's structure and ground state.", "The magnetic orders were compared without spin–orbit coupling, which is strong on Ir, and can change which is lowest.", "r²SCAN can choose the wrong magnetic order, or give one to a crystal that really has none."], "caution": "Some of these results are doubtful; see the notes after them.", "structure": {"cell": {"a": 7.869, "c": 17.985}, "sites": [["Rb", "6c", 0, 0, 0.3675], ["U", "9d", 0.5, 0, 0.5], ["Ir", "3a", 0, 0, 0], ["O", "18h", 0.1199, 0.8801, 0.9393], ["O", "18h", 0.1272, 0.8728, 0.1949]], "relaxed_in": "r²SCAN", "starting_structure": "a calculated one from the Alexandria database"}, "values": {"sites": {"Rb": {"Vzz_1e21_V_per_m2": 0.25, "asymmetry": 0.38, "isotope": "87Rb", "quadrupole_coupling_size_MHz": 0.82, "highest_NQR_line_MHz": 0.42}, "U": {"Vzz_1e21_V_per_m2": null}, "Ir": {"Vzz_1e21_V_per_m2": -25.6, "asymmetry": 0.04, "Vzz_axis": "towards a neighbouring O", "isotope": "191Ir", "quadrupole_coupling_size_MHz": 504, "highest_NQR_line_MHz": 252}, "O1": {"Vzz_1e21_V_per_m2": 7.43, "asymmetry": 0.2, "isotope": "17O", "quadrupole_coupling_size_MHz": 4.6, "highest_NQR_line_MHz": 1.37}, "O2": {"Vzz_1e21_V_per_m2": 1.98, "asymmetry": 0.86, "isotope": "17O", "quadrupole_coupling_size_MHz": 1.22, "highest_NQR_line_MHz": 0.331}}}, "ground_state": {"method": "r²SCAN", "program": "dft", "energy_above_hull_meV_per_atom": 69, "magnetic_order": "antiferromagnetic"}, "notes_on_the_results": {"notes": ["In 10²¹ V/m², Vzz comes out as −10.3 (asymmetry 0.57) at U. That isn't given as a value, since the f shell may be partly filled, and this calculation can't be relied on for which of its orbitals are filled.", "By Löwdin's projections in the DFT code, Ir's d orbitals hold 6.88 electrons, and dxy + dx²−y² − (dxz + dyz)/2 − dz² is −0.49, with z along the axis of Vzz. These counts move charge from anions to cations, so they compare only between sites with like neighbours, and to about 0.03 electron. A positive imbalance makes Vzz more positive, but uneven p orbitals, which aren't counted, often outweigh it.", "The gradient at Ir is less sure than the known error says.", "The gradients are those of the magnetic state, whose order, uneven filling of the orbitals or slight distortion can give a site a gradient or an asymmetry that the structure's symmetry forbids. Where it makes a site's atoms differ, the largest is given. Vzz runs from −10.3 to −9.4 at U, from +6.82 to +7.43 at O1 and from +1.73 to +1.98 at O2. An NQR line leaves out the hyperfine field of that order, which would split it.", "Where the asymmetry is near 1, Vzz's sign and axis say little.", "The remaining notes are on the crystal's structure and ground state.", "A distortion to a lower symmetry strains the crystal by up to 0.3% and shifts atoms by up to 0.07 Å, which is averaged out in the structure that is given.", "Without a U, the gap in r²SCAN of a compound with moments on an open d shell can be several times too narrow.", "We don't give the band gap with spin–orbit coupling, which is in doubt."]}, "run_times": {"this_property": ["r²SCAN single point with electric field gradients (36 atoms, 75 k-points, spin-polarised): 2.0 min on 16 vCPUs (Intel Xeon).", "r²SCAN single point (36 atoms, 75 k-points, spin-polarised): 1.9 min on 16 vCPUs (Intel Xeon).", "Together these used 62 vCPU-minutes."]}}